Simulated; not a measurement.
{"formula": "TmCoGe", "space_group": "Pnma", "property": "orbital make-up of the electronic states", "method": {"name": "r²SCAN, with Löwdin's projections of the states", "program": "our DFT code", "known_error": "In our tests on 61 crystals, our DFT code and VASP agreed within 0.05 eV on a centre and 1 point on a share nine times in ten, but another choice of orbitals often changes a share by 10 to 60% of itself, and typically moves a centre by 0.1 eV, or by 0.3 for an early metal's d and 0.7 for a metal's p."}, "notes": ["Our DFT code projects the states on free atoms' orbitals, made orthogonal by Löwdin's method, and our own script averages over energy, so counts and shares are approximate.", "A shell's centre is the mean energy of the middle 80% of its filled states, over all its element's atoms, and its marks are the means around their 10% and 90% points. Its count includes its share of the bonds, so a formally empty shell has one too.", "Energies are from the Fermi level, and states are counted down to −12 eV, or −17 for Tm 5d, Ge 4s and Ge 4p. A shell may have gaps between its marks, so its centre is a mean and needn't be a level. Weight in a distant band can pull a mark far out, and the centre too.", "Densities of states are of both spins, and are converged to about 5%, except beside narrow peaks and in dips. Those at the Fermi level are averaged over about 0.1 eV, so beside a steep edge they take in its tail.", "The rest of the states lies in shells that aren't named, such as most elements' outer s, or in no orbital, as between the atoms. Most metals' empty p shells aren't projected on, so their neighbours' counts and shares take in part of that weight.", "The d shell of Tm is wide enough to take in part of the neighbours' states, so its weight in the filled states and at the Fermi level can be too high.", "The remaining notes are on the crystal's structure and ground state.", "Tm is calculated as trivalent, with its 4f electrons held in the core, so their moment and levels are left out. Its PAW file is pslibrary's, regenerated with an added f projector that was set by agreement with VASP.", "r²SCAN can give a metal moments that are too large, or that the real one lacks, and can choose the wrong order."], "caution": "The crystal's structure or ground state is in some doubt; see the notes after the results.", "structure": {"cell": {"a": 6.828, "b": 4.19, "c": 7.123}, "sites": [["Tm", "4c", 0.013, 0.25, 0.2025], ["Co", "4c", 0.3447, 0.25, 0.9374], ["Ge", "4c", 0.2063, 0.25, 0.6029]], "relaxed_in": "r²SCAN", "starting_structure": "a calculated one from the Materials Project"}, "values": {"filled_shells": {"Tm 5d": {"electrons_per_atom": 2.3, "centre_eV": -2.69, "lower_mark_eV": -7.8, "upper_mark_eV": -0.5}, "Co 3d": {"electrons_per_atom": 7.9, "centre_eV": -1.96, "lower_mark_eV": -3.5, "upper_mark_eV": -0.7}, "Ge 4s": {"electrons_per_atom": 1.3, "centre_eV": -9.21, "lower_mark_eV": -10.2, "upper_mark_eV": -6.2}, "Ge 4p": {"electrons_per_atom": 3.2, "centre_eV": -3.12, "lower_mark_eV": -5.0, "upper_mark_eV": -0.9}}, "states_at_the_fermi_level_per_eV_per_atom": 0.38, "mean_states_per_eV_per_atom_in_ranges_from_the_fermi_level": {"−1.5 to 0 eV": 0.97, "−0.3 to 0 eV": 0.37, "0 to 0.3 eV": 0.48, "0 to 1.5 eV": 0.52}, "shares_at_the_fermi_level_percent": {"Co 3d": 47, "Tm 5d": 28, "Ge 4p": 17, "Ge 4s": 1, "the rest": 6}, "states_at_the_fermi_level_per_eV_per_atom_of_its_element": {"Tm 5d": 0.32, "Co 3d": 0.54, "Ge 4s": 0.014, "Ge 4p": 0.2}}, "ground_state": {"method": "r²SCAN", "program": "our DFT code", "energy_above_hull_meV_per_atom": 0, "magnetic_order_without_4f_moments": "antiferromagnetic"}, "notes_on_the_results": {"notes": ["Within 1.5 eV of the Fermi level the density of states, per eV and atom and averaged over about 0.1 eV, is highest (1.50) at the lower end of that range. Within 1.5 eV of the Fermi level it is lowest (0.32) at −0.10 eV.", "The remaining notes are on the crystal's structure and ground state.", "In its magnetic order, a distortion strains the crystal by up to 0.4% and shifts atoms by up to 0.01 Å, which is averaged out in the structure that is given."]}, "run_times": {"this_property": ["Our DFT code, r²SCAN single point with density of states (24 atoms, 5×5×5 k-mesh, 720-point k-mesh for the density of states, spin-polarised): 9.6 min on 16 vCPUs (AMD EPYC)."]}}